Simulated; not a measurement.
{"formula": "BaRh3Ge2", "space_group": "Imma", "property": "orbital make-up of the electronic states", "method": {"name": "r²SCAN, with Löwdin's projections of the states", "program": "our DFT code", "known_error": "In our tests on 61 crystals, our DFT code and VASP agreed within 0.05 eV on a centre and 1 point on a share nine times in ten, but another choice of orbitals often changes a share by 10 to 60% of itself, and typically moves a centre by 0.1 eV, or by 0.3 for an early metal's d and 0.7 for a metal's p."}, "notes": ["Our DFT code projects the states on free atoms' orbitals, made orthogonal by Löwdin's method, and our own script averages over energy, so counts and shares are approximate.", "A shell's centre is the mean energy of the middle 80% of its filled states, over all its element's atoms, and its marks are the means around their 10% and 90% points. Its count includes its share of the bonds, so a formally empty shell has one too.", "Energies are from the Fermi level, and states are counted down to −12 eV, or −17 for Ba 5p, Ge 4s and Ge 4p. A shell may have gaps between its marks, so its centre is a mean and needn't be a level. Weight in a distant band can pull a mark far out, and the centre too.", "Densities of states are of both spins, and are converged to about 5%, except beside narrow peaks and in dips. Those at the Fermi level are averaged over about 0.1 eV, so beside a steep edge they take in its tail.", "The rest of the states lies in shells that aren't named, such as most elements' outer s, or in no orbital, as between the atoms. Most metals' empty p shells aren't projected on, so their neighbours' counts and shares take in part of that weight.", "The empty d shell of Ba is projected on for the shares, and not for the counts.", "The d shell of Ba is wide enough to take in part of the neighbours' states, so its weight at the Fermi level can be too high.", "These states are calculated without spin–orbit coupling, which would split Ba 5p."], "values": {"filled_shells": {"Ba 5p": {"electrons_per_atom": 5.9, "centre_eV": -13.13, "lower_mark_eV": -13.6, "upper_mark_eV": -11.3}, "Rh 4d": {"electrons_per_atom": 8.5, "centre_eV": -2.34, "lower_mark_eV": -4.5, "upper_mark_eV": -1.0}, "Ge 4s": {"electrons_per_atom": 1.4, "centre_eV": -9.29, "lower_mark_eV": -10.6, "upper_mark_eV": -5.5}, "Ge 4p": {"electrons_per_atom": 2.8, "centre_eV": -3.65, "lower_mark_eV": -6.2, "upper_mark_eV": -0.8}}, "states_at_the_fermi_level_per_eV_per_atom": 0.31, "mean_states_per_eV_per_atom_in_ranges_from_the_fermi_level": {"−1.5 to 0 eV": 0.99, "−0.3 to 0 eV": 0.41, "0 to 0.3 eV": 0.34, "0 to 1.5 eV": 0.36}, "shares_at_the_fermi_level_percent": {"Rh 4d": 56, "Ge 4p": 27, "Ba 5d": 6, "Ge 4s": 2, "the rest": 8}, "states_at_the_fermi_level_per_eV_per_atom_of_its_element": {"Ba 5d": 0.11, "Rh 4d": 0.34, "Ge 4s": 0.022, "Ge 4p": 0.25}}, "structure": {"cell": {"a": 7.313, "b": 10.18, "c": 5.864}, "sites": [["Ba", "4e", 0, 0.25, 0.728], ["Rh", "4c", 0.25, 0.25, 0.25], ["Rh", "8f", 0.2736, 0, 0], ["Ge", "8h", 0, 0.0809, 0.2176]], "relaxed_in": "r²SCAN", "starting_structure": "a calculated one, made by putting other elements into a structure from the Materials Project or the Crystallography Open Database and relaxing it with the learned potential PET-OMat"}, "ground_state": {"method": "r²SCAN", "program": "our DFT code", "energy_above_hull_meV_per_atom": 0, "magnetic_order": "none"}, "notes_on_the_results": {"notes": ["Within 1.5 eV of the Fermi level the density of states, per eV and atom and averaged over about 0.1 eV, is highest (2.04) at −1.20 eV. It stays above half of that from −2.53 to −0.98 eV, which reaches beyond those 1.5 eV. Within 1.5 eV of the Fermi level it is lowest (0.085) at +0.70 eV."]}, "run_times": {"this_property": ["Our DFT code, r²SCAN single point with density of states, 2 runs (12 atoms, 8×8×8 k-mesh, 14×14×14 k-mesh for the density of states): 1.7 to 3.0 min each on 16 vCPUs (Intel Xeon).", "Of these, the runs added for the analysis of the shells (methods run: r²SCAN) used 27 vCPU-minutes.", "Of these, the runs added for the analysis of the Fermi level (methods run: r²SCAN) used 47 vCPU-minutes.", "A calculation may also rest on runs that weren't added for it."]}}